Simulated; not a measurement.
{"formula": "LiBH4·H2O", "space_group": "P2_1/c", "property": "phonon spectrum", "method": {"name": "harmonic phonons by finite displacements in r²SCAN+rVV10", "program": "The DFT code for the forces and phonopy 4.13 for the interpolation, with our own scripts for the force constants and sums", "known_error": "In our tests of r²SCAN on insulators without moments, the highest optical frequency at Γ, without any longitudinal shift, was typically 1.3% from the measured one (91 crystals) and the entropy at 298 K 1.2% (62), with nine in ten within about 6 and 4%, but one soft polar mode was 30% too low."}, "notes": ["The force constants are from frozen waves at 8 distinct wavevectors, on a superlattice that is at least 11 Å across.", "The LO–TO splitting is from Born charges and ε∞ found by perturbation theory with r²SCAN.", "The optical frequencies at Γ are without the shift of the longitudinal modes.", "The sums over the modes are given whether or not the crystal survives to each temperature, and leave out anharmonicity and thermal expansion.", "An instability between the calculated wavevectors could be missed, as could a weak one to a uniform strain.", "The Debye temperature is that of a Debye spectrum with the same mean frequency, and can lie far from the usual one, which rests on the sound waves.", "The dispersion's lines are in the reciprocal axes of the conventional cell, and run from Γ up to the wave that doubles the primitive cell. A point with * is interpolated, which is least sure for the lowest branches, and can make a real mode imaginary. At ζ = 0 the longitudinal modes have their shift for that direction. Only the lowest and the highest modes are listed, and … stands for the rest.", "Wavevectors q are in the reciprocal axes of the conventional cell.", "The remaining notes are on the crystal's structure and ground state.", "The gap in r²SCAN+rVV10 is typically 20 to 30% too narrow, by our tests."], "caution": "Some of these results are doubtful; see the notes after them.", "structure": {"cell": {"a": 5.96, "b": 6.056, "c": 9.744, "beta": 115.17}, "sites": [["Li", "4e", 0.0025, 0.0701, 0.3623], ["H", "4e", 0.0072, 0.0991, 0.8111], ["H", "4e", 0.2062, 0.2043, 0.1053], ["H", "4e", 0.2689, 0.5805, 0.6267], ["H", "4e", 0.2954, 0.7137, 0.2926], ["H", "4e", 0.3152, 0.0365, 0.3298], ["H", "4e", 0.3774, 0.0979, 0.6239], ["B", "4e", 0.2185, 0.6071, 0.7345], ["O", "4e", 0.2028, 0.139, 0.5804]], "relaxed_in": "r²SCAN+rVV10", "starting_structure": "a calculated one from the Materials Cloud three-dimensional crystals database, as copied in the data set Massive Atomic Diversity"}, "values": {"has_imaginary_modes": null, "highest_frequency_cm-1": 3623, "optical_frequencies_at_gamma_cm-1": [92, 93, 97, 108, 109, 137, 140, 142, 154, 170, 175, 183, 184, 203, 205, 206, 210, 225, 233, 237, 248, 256, 258, 270, 270, 289, 299, 308, 313, 330, 358, 368, 381, 382, 390, 392, 404, 423, 447, 447, 457, 459, 478, 482, 498, 506, 515, 530, 566, 570, 575, 596, 608, 678, 685, 711, 713, 1088, 1090, 1092, 1094, 1146, 1148, 1149, 1150, 1186, 1187, 1187, 1190, 1288, 1290, 1290, 1290, 1347, 1347, 1351, 1352, 1635, 1637, 1641, 1647, 2347, 2347, 2349, 2350, 2390, 2392, 2396, 2398, 2411, 2411, 2412, 2416, 2417, 2419, 2424, 2436, 3516, 3517, 3518, 3523, 3580, 3584, 3592, 3595], "highest_longitudinal_frequency_at_gamma_cm-1": 3623, "frequencies_at_zone_boundary_cm-1": {"q = (1/2, 0, 0)": [34, 49, 80, 98, 106, 106, 123, 135, 136, 150, 151, 160, 162, 165, 172, 179, 196, 196, 214, 217, 222, 234, 243, 244, 245, 258, 260, 282, 289, 293, 308, 320, 328, 357, 370, 379, 387, 390, 397, 403, 414, 449, 449, 454, 478, 478, 483, 496, 503, 520, 545, 572, 576, 582, 588, 607, 680, 686, 692, 723, 1089, 1089, 1092, 1095, 1146, 1147, 1149, 1153, 1185, 1187, 1187, 1190, 1288, 1288, 1290, 1291, 1349, 1350, 1350, 1350, 1636, 1638, 1642, 1653, 2348, 2348, 2350, 2350, 2392, 2393, 2397, 2407, 2411, 2412, 2414, 2414, 2424, 2424, 2424, 2431, 3516, 3517, 3519, 3519, 3581, 3584, 3596, 3623], "q = (0, 0, 1/2)": [54, 54, 57, 57, 85, 85, 110, 110, 134, 134, 143, 143, 184, 184, 189, 189, 201, 201, 206, 206, 226, 226, 251, 251, 258, 258, 271, 271, 288, 288, 313, 313, 342, 342, 373, 373, 389, 389, 408, 408, 438, 438, 450, 450, 478, 478, 485, 485, 512, 512, 550, 550, 572, 572, 603, 603, 695, 695, 722, 722, 1089, 1089, 1094, 1094, 1147, 1147, 1150, 1150, 1186, 1186, 1189, 1189, 1289, 1289, 1290, 1290, 1347, 1347, 1352, 1352, 1636, 1636, 1647, 1647, 2347, 2347, 2350, 2350, 2391, 2391, 2398, 2398, 2411, 2411, 2416, 2416, 2419, 2419, 2435, 2435, 3516, 3516, 3523, 3523, 3582, 3582, 3595, 3595], "q = (0, 1/2, 1/2)": [63, 63, 75, 75, 93, 93, 125, 125, 128, 128, 141, 141, 170, 170, 174, 174, 192, 192, 230, 230, 236, 236, 243, 243, 249, 249, 275, 275, 298, 298, 306, 306, 345, 345, 385, 385, 390, 390, 392, 392, 440, 440, 452, 452, 478, 478, 485, 485, 507, 507, 562, 562, 571, 571, 614, 614, 690, 690, 697, 697, 1091, 1091, 1091, 1091, 1148, 1148, 1148, 1148, 1188, 1188, 1189, 1189, 1289, 1289, 1290, 1290, 1349, 1349, 1350, 1350, 1640, 1640, 1644, 1644, 2349, 2349, 2349, 2349, 2392, 2392, 2396, 2396, 2411, 2411, 2416, 2416, 2424, 2424, 2431, 2431, 3519, 3519, 3535, 3535, 3587, 3587, 3591, 3591], "q = (0, 1/2, 0)": [67, 67, 82, 82, 91, 91, 113, 113, 134, 134, 142, 142, 163, 163, 179, 179, 198, 198, 231, 231, 232, 232, 240, 240, 248, 248, 277, 277, 296, 296, 308, 308, 345, 345, 384, 384, 391, 391, 397, 397, 438, 438, 456, 456, 474, 474, 485, 485, 508, 508, 567, 567, 569, 569, 613, 613, 679, 679, 702, 702, 1090, 1090, 1092, 1092, 1147, 1147, 1149, 1149, 1188, 1188, 1189, 1189, 1289, 1289, 1290, 1290, 1349, 1349, 1350, 1350, 1640, 1640, 1644, 1644, 2349, 2349, 2349, 2349, 2393, 2393, 2394, 2394, 2413, 2413, 2416, 2416, 2423, 2423, 2431, 2431, 3518, 3518, 3538, 3538, 3587, 3587, 3591, 3591], "q = (1/2, 0, 1/2)": [69, 69, 79, 79, 110, 110, 121, 121, 136, 136, 150, 150, 165, 165, 180, 180, 200, 200, 211, 211, 235, 235, 245, 245, 253, 253, 261, 261, 292, 292, 313, 313, 342, 342, 378, 378, 386, 386, 402, 402, 440, 440, 449, 449, 478, 478, 487, 487, 512, 512, 551, 551, 579, 579, 601, 601, 687, 687, 705, 705, 1089, 1089, 1093, 1093, 1146, 1146, 1151, 1151, 1186, 1186, 1189, 1189, 1288, 1288, 1291, 1291, 1349, 1349, 1350, 1350, 1636, 1636, 1647, 1647, 2348, 2348, 2350, 2350, 2391, 2391, 2401, 2401, 2413, 2413, 2415, 2415, 2421, 2421, 2429, 2429, 3516, 3516, 3519, 3519, 3582, 3582, 3610, 3610], "q = (1/2, 1/2, 1/2)": [77, 77, 82, 82, 107, 107, 118, 118, 126, 126, 146, 146, 150, 150, 172, 172, 199, 199, 235, 235, 237, 237, 245, 245, 248, 248, 268, 268, 295, 295, 310, 310, 346, 346, 372, 372, 387, 387, 399, 399, 439, 439, 447, 447, 480, 480, 498, 498, 508, 508, 553, 553, 579, 579, 598, 598, 689, 689, 693, 693, 1090, 1090, 1091, 1091, 1147, 1147, 1149, 1149, 1187, 1187, 1189, 1189, 1289, 1289, 1290, 1290, 1350, 1350, 1350, 1350, 1640, 1640, 1646, 1646, 2349, 2349, 2349, 2349, 2391, 2391, 2392, 2392, 2411, 2411, 2416, 2416, 2427, 2427, 2430, 2430, 3519, 3519, 3528, 3528, 3591, 3591, 3594, 3594], "q = (1/2, 1/2, 0)": [80, 80, 86, 86, 93, 93, 117, 117, 133, 133, 145, 145, 156, 156, 182, 182, 188, 188, 230, 230, 233, 233, 240, 240, 257, 257, 273, 273, 291, 291, 313, 313, 342, 342, 379, 379, 385, 385, 398, 398, 430, 430, 453, 453, 476, 476, 502, 502, 508, 508, 553, 553, 578, 578, 600, 600, 682, 682, 702, 702, 1090, 1090, 1091, 1091, 1147, 1147, 1149, 1149, 1187, 1187, 1189, 1189, 1289, 1289, 1290, 1290, 1349, 1349, 1350, 1350, 1640, 1640, 1648, 1648, 2349, 2349, 2349, 2349, 2390, 2390, 2394, 2394, 2413, 2413, 2416, 2416, 2424, 2424, 2431, 2431, 3519, 3519, 3528, 3528, 3588, 3588, 3598, 3598]}, "dispersion_cm-1": {"(ζ, 0, 0)": {"ζ = 0": [0, 0, 0, 92, 93, 97, 108, 109, 137, 140, 142, 154, 170, 178, 183, 184, 203, "…", 3523, 3580, 3584, 3595, 3623], "ζ = 1/4*": [21, 35, 80, 90, 101, 108, 111, 114, 130, 132, 145, 158, 168, 174, 182, "…", 3521, 3580, 3584, 3595, 3623], "ζ = 1/2": [34, 49, 80, 98, 106, 106, 123, 135, 136, 150, 151, 160, 162, 165, 172, "…", 3519, 3581, 3584, 3596, 3623]}, "(0, ζ, 0)": {"ζ = 0": [0, 0, 0, 92, 93, 97, 108, 109, 139, 140, 142, 162, 170, 175, 183, 184, 203, "…", 3548, 3580, 3588, 3592, 3595], "ζ = 1/4*": [36, 45, 67, 88, 99, 99, 104, 107, 130, 134, 137, 159, 167, 172, 179, "…", 3545, 3582, 3589, 3590, 3594], "ζ = 1/2": [67, 67, 82, 82, 91, 91, 113, 113, 134, 134, 142, 142, 163, 163, 179, 179, 198, 198, 231, 231, 232, 232, 240, 240, 248, 248, 277, 277, 296, 296, "…", 2431, 2431, 3518, 3518, 3538, 3538, 3587, 3587, 3591, 3591]}, "(0, 0, ζ)": {"ζ = 0": [0, 0, 0, 92, 93, 97, 108, 111, 137, 140, 142, 154, 170, 183, 184, 193, 203, "…", 3524, 3580, 3584, 3595, 3596], "ζ = 1/4*": [27, 29, 45, 77, 80, 105, 107, 122, 122, 140, 141, 149, 177, 185, 186, "…", 3524, 3581, 3583, 3595, 3595], "ζ = 1/2": [54, 54, 57, 57, 85, 85, 110, 110, 134, 134, 143, 143, 184, 184, 189, 189, 201, 201, 206, 206, 226, 226, 251, 251, 258, 258, 271, 271, 288, 288, "…", 2435, 2435, 3516, 3516, 3523, 3523, 3582, 3582, 3595, 3595]}}, "density_of_states": {"bin_width_cm-1": 200, "percent_of_modes": [16, 20, 14, 5, 0, 11, 7, 0, 4, 0, 0, 7, 8, 0, 0, 0, 0, 7, 1]}, "mean_frequency_cm-1": 1089, "mean_frequency_by_element_cm-1": {"Li": 353, "H": 1417, "B": 562, "O": 388}, "debye_temperature_of_the_mean_frequency_K": 2089, "widest_gap_cm-1": 1079, "branch_groups": [{"branches": 32, "range_cm-1": [0, 320], "kinetic_energy_percent": {"H": 36, "O": 28, "B": 25, "Li": 12}}, {"branches": 2, "range_cm-1": [328, 358], "kinetic_energy_percent": {"Li": 61, "O": 19, "H": 17}}, {"branches": 16, "range_cm-1": [368, 520], "kinetic_energy_percent": {"H": 45, "Li": 39}}, {"branches": 6, "range_cm-1": [530, 614], "kinetic_energy_percent": {"H": 85, "Li": 11}}, {"branches": 4, "range_cm-1": [678, 734], "kinetic_energy_percent": {"H": 89}}, {"branches": 4, "range_cm-1": [1088, 1095], "kinetic_energy_percent": {"H": 84, "B": 16}}, {"branches": 4, "range_cm-1": [1146, 1154], "kinetic_energy_percent": {"H": 87, "B": 13}}, {"branches": 4, "range_cm-1": [1185, 1190], "kinetic_energy_percent": {"H": 88, "B": 12}}, {"branches": 4, "range_cm-1": [1288, 1291], "kinetic_energy_percent": {"H": 98}}, {"branches": 4, "range_cm-1": [1347, 1352], "kinetic_energy_percent": {"H": 99}}, {"branches": 4, "range_cm-1": [1635, 1653], "kinetic_energy_percent": {"H": 93}}, {"branches": 4, "range_cm-1": [2347, 2350], "kinetic_energy_percent": {"H": 99}}, {"branches": 12, "range_cm-1": [2390, 2436], "kinetic_energy_percent": {"H": 91}}, {"branches": 4, "range_cm-1": [3515, 3548], "kinetic_energy_percent": {"H": 95}}, {"branches": 4, "range_cm-1": [3580, 3623], "kinetic_energy_percent": {"H": 94}}], "zero_point_energy_meV_per_atom": 202.6, "vibrational_free_energy_meV_per_atom": {"50 K": 202, "100 K": 201, "200 K": 196, "298 K": 186, "600 K": 134, "1000 K": 26}, "vibrational_entropy_J_per_K_mol_atoms": {"50 K": 0.8, "100 K": 2.9, "200 K": 7.6, "298 K": 11.6, "600 K": 21.2, "1000 K": 30.3}, "isochoric_heat_capacity_J_per_K_mol_atoms": {"50 K": 1.7, "100 K": 4.6, "200 K": 8.9, "298 K": 11.4, "600 K": 16.1, "1000 K": 19.5}, "isochoric_specific_heat_at_298_K_J_per_g_K": 2.58, "mean_on_site_force_constant_N_per_m": {"Li": 60, "H": 184, "B": 507, "O": 575}, "rms_displacement_along_one_axis_at_298_K_Å": null, "rms_displacement_along_one_axis_at_0_K_Å": null, "rms_displacement_by_axis_at_298_K_Å": null}, "ground_state": {"method": "r²SCAN+rVV10", "program": "dft", "energy_above_hull_meV_per_atom": 86, "magnetic_order": "none"}, "notes_on_the_results": {"notes": ["The mode of 34 cm⁻¹ at q = (1/2, 0, 0) is within the calculation's noise of zero, and so might be imaginary.", "The zone's boundary is listed only where a wave doubles the cell. The softest mode there has 41% of its kinetic energy on O, 27% on B, 18% on Li and 14% on H, and moves the atoms mostly along c.", "A mode at Γ or on the zone's boundary is too soft, beside the calculation's noise, to be sure of its frequency or that it's real, so the displacements are unsettled and may be far off, and the sums at 50 to 200 K are less sure than the rest."]}, "run_times": {"this_property": ["r²SCAN+rVV10 single point, 246 runs: from 5 s (36 atoms, 32 k-points) to 15 s (72 atoms, 16 k-points) on 16 vCPUs, summing to 40 min.", "r²SCAN DFPT permittivity and Born charges with their ground state (36 atoms, 36 k-points, further k-points of its own for the field's response): 9 s on 16 vCPUs (AMD EPYC).", "phonopy, phonon spectrum and thermal properties from given force constants (36 atoms): 13 s on 4 vCPUs (AMD EPYC).", "phonopy, phonon density of states from given force constants (36 atoms): 6 s on 4 vCPUs (AMD EPYC).", "phonopy, phonon dispersion from given force constants (36 atoms): 2 s on 4 vCPUs (AMD EPYC).", "Together these used 11 vCPU-hours."]}}